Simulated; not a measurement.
{"formula": "ScRuRhSi2", "space_group": "I-4m2", "property": "Bader charges", "method": {"name": "r²SCAN, with Bader's analysis of the density", "program": "our DFT code", "known_error": "In our tests on over 100 crystals, our DFT code's and VASP's mean charges of an element differed by 0.01 e in the median, and by about 0.3 e at most, in perchlorates, where our DFT code's match a calculation with all the electrons."}, "notes": ["A Bader charge is not an oxidation state: in a salt it's usually smaller, and in an alloy it also counts how the atoms share the space.", "Our own script averages the atoms' charges, and gives any maximum of the density on a bond between two like atoms of a non-metal or metalloid to those atoms.", "Electrons between the atoms, as in an electride, count as an atom's unless the density has a maximum there."], "structure": {"cell": {"a": 4.041, "c": 9.508}, "sites": [["Sc", "2a", 0, 0, 0], ["Ru", "2c", 0, 0.5, 0.25], ["Rh", "2d", 0, 0.5, 0.75], ["Si", "4e", 0, 0, 0.3753]], "relaxed_in": "r²SCAN", "starting_structure": "a calculated one from the Alexandria database"}, "values": {"mean_charges_e": {"Sc": 1.68, "Ru": -1.22, "Rh": -1.27, "Si": 0.4}, "mean_basin_volumes_Å3": {"Sc": 11.5, "Ru": 19.8, "Rh": 19.5, "Si": 13.5}}, "ground_state": {"method": "r²SCAN", "program": "our DFT code", "energy_above_hull_meV_per_atom": 0, "magnetic_order": "none"}, "run_times": {"this_property": ["Our DFT code, r²SCAN single point with Bader charges (5 atoms, 1,152 k-points): 24 s on 4 vCPUs (AMD EPYC)."]}}